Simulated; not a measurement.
{"subject": "Diffusion of one Cu adatom on Nb(100)", "series": ["Adatoms on Nb(100), in which the adatom changes", "Cu adatoms on metals' bcc (100) faces, in which the substrate's metal changes"], "substrate": "The cell has Nb₉₆ and one adatom, in 13.17 × 13.17 Å at 90°, and is 23.7 Å high. It was cut from the bcc crystal (a = 3.294 Å in r²SCAN+rVV10), and its lowest 32 atoms are held. The clean slab was relaxed in each semilocal method, also from one random shake, which found nothing lower by over 0.02 eV. No other reconstruction was tried, whatever the real face does.", "method": {"r²SCAN+rVV10": "Plane-wave PAW in the DFT code, with a cutoff of 450 eV (the middle of a smooth one), 3 × 3 k-points centred on Γ, Gaussian smearing of 0.15 eV extrapolated to zero, and a dipole correction. Sites and saddles were run without spin, unless a test of each found a lower magnetic state. Each site and saddle is converged to 0.03 eV/Å on DFT's own forces, and each saddle's DFT curvature along its path is negative or nearly zero, unless a doubt says otherwise. Forces had an SCF tolerance of 1e-6 eV an atom, which is looser than the default. Each energy had the default, and the program's search for lower electronic states.", "PBEsol": "Converged in the same way at its own lattice constant (-0.7%), with a cutoff of 420 eV. Its points began at r²SCAN+rVV10's, and it had no search of its own for other sites or paths.", "RPBE": "Converged in the same way at its own lattice constant (+1.1%), with a cutoff of 420 eV. Its points began at r²SCAN+rVV10's, and it had no search of its own for other sites or paths.", "search": "The learned potential PET-MAD-S v1.6.0, corrected to this case's 30 r²SCAN+rVV10 points, proposed the structures. From 5 unlike places it found 1 site and traced 1 path between sites, and 2 exchanges with one surface atom, of which DFT followed the lowest if it came within about 0.6 eV of the hops. Every energy here is DFT's, but which sites a saddle joins, and the stability of each point in other directions, rest on that corrected potential.", "left_out": "The energies have no zero-point or thermal part, and no spin–orbit coupling. The cell is neutral, and the surface has no defects but those named."}, "known_errors": ["Against 87 measured barriers on flat faces, mostly of metals, r²SCAN+rVV10's median error is 26% (0.08 eV), more often too high than too low, which misses our mark of 20%. Between cases that share an adatom or a substrate and differ by over 0.1 eV, it has the right order in 169 of 186 pairs, with a mean error of 47% of the mean difference. The measurements have errors too, and those of different laboratories sometimes differ severalfold. On the 67 that all three have, the median errors are 25% in r²SCAN+rVV10, 26% in PBEsol and 19% in RPBE.", "Against 26 measured adsorption energies of metal atoms, nearly all on metals, r²SCAN+rVV10's median error is 26% (0.53 eV; always guessing the measured median gives 15%), and it binds too strongly in 21. That misses our mark of 10%.", "A harder search from other starts, begun on another potential, was made for 24 random cases of this sort. It changed none of 31 barriers by over 0.03 eV, and 2 more had a value in only one of the searches. Rearranged structures are only met by chance, and it met one over 0.1 eV below the usual search's lowest in 1 of those cases. In one its lowest site was 1.6 eV (20%) higher.", "In 15 random cases on flat metals, two more layers with a finer k-mesh and more vacuum changed barriers by a mean of 0.01 eV (2% of their mean size) and at most 0.03 eV, and adsorption energies by a mean of 0.04 eV (1% or less of their mean size) and at most 0.14 eV. In 1 case the larger cell gave no barrier. In one more the two cells' lowest sites were unlike structures, 2.8 eV apart.", "In 11 random cases on flat metals, a wider cell changed barriers by a mean of 0.01 eV (3% of their mean size) and at most 0.07 eV, and adsorption energies by a mean of 0.04 eV (1% of their mean size) and at most 0.11 eV. In one more the two cells' lowest sites were unlike structures, 1.1 eV apart."], "meanings": "An adsorption energy is from the clean slab and the free atom, and is negative where the atom binds. A barrier for hopping is the highest saddle on the lowest route that was found from the adatom's lowest site to a copy of it, less that site's energy. A structure counts as rearranged, and not as a site, if an atom of the slab has left its place, or if the adatom lies over 2 Å below where it would touch the slab from above (by covalent radii). In an exchange the adatom takes a surface atom's place, and that atom becomes the adatom. Its barrier also counts from the lowest site.", "energies_eV": {"barrier for hopping, in the easiest direction": {"r²SCAN+rVV10": 0.725, "PBEsol": 0.749, "RPBE": 0.541}, "barrier for exchange with a surface atom": {"r²SCAN+rVV10": 1.012, "PBEsol": 0.974, "RPBE": 1.038}, "adsorption energy": {"r²SCAN+rVV10": -3.906, "PBEsol": -3.943, "RPBE": -3.083}}, "agreement_between_methods": ["The barrier for hopping spans 0.208 eV among these 3 methods, or 31% of their mean size.", "The adsorption energy spans 0.860 eV among these 3 methods, or 24% of their mean size.", "Of the easiest hop and exchange, the easiest hop is lower in r²SCAN+rVV10, PBEsol and RPBE.", "They agree on the sign of each energy that more than one of them gives."], "rates_per_second": {"about": "At 25, 100, 250 and 400 °C, for crossing one copy of that saddle from the site that its barrier counts from, by transition-state theory with no tunnelling or recrossing. Every method takes r²SCAN+rVV10's prefactors, which treat the adatom alone, on a held slab, as a quantum harmonic oscillator. The prefactors haven't been checked against measurements, and an error of 0.1 eV in a barrier changes a rate 49-fold at 25 °C and 5.6-fold at 400 °C.", "hopping, in the easiest direction": {"prefactor": "2.9e12, 2.9e12, 2.9e12, 2.9e12 (from vibrations of 3.3, 3.3 and 3.9 THz at the site, and 3.0 and 4.7 THz across the saddle)", "r²SCAN+rVV10": "1.6e0, 4.7e2, 3.0e5, 1.1e7", "PBEsol": "6.4e-1, 2.2e2, 1.8e5, 7.2e6", "RPBE": "2.1e3, 1.4e5, 1.8e7, 2.6e8", "fastest_over_slowest": "3.3e3, 6.4e2, 1.0e2, 36"}, "exchange with a surface atom": {"prefactor": "2.9e12, 2.9e12, 2.9e12, 2.9e12 (assumed to be that for hopping in the easiest direction, so these rates may be tenfold off or more)", "r²SCAN+rVV10": "2.3e-5, 6.3e-2, 5.2e2, 7.7e4", "PBEsol": "1.0e-4, 2.0e-1, 1.2e3, 1.5e5", "RPBE": "8.3e-6, 2.8e-2, 2.9e2, 4.9e4", "fastest_over_slowest": "12, 7.3, 4.1, 3"}}, "routes_in_r²SCAN+rVV10": {"barrier for hopping, in the easiest direction": "Routes of this height span the whole plane. On the corrected potential one of them has 1 move, of 3.3 Å, and advances by (0.0, 3.3) Å.", "barrier for exchange with a surface atom": "On the corrected potential the Nb atom that is pushed out ends 4.5 Å from where the adatom was."}, "sites_and_saddles_in_r²SCAN+rVV10": {"lowest site": {"place": "a fourfold hollow", "nearest_neighbours_A": "4 Nb at 2.68, 1 Nb at 2.94", "height_over_the_clean_slab's_outermost_atom_A": 1.46, "most_displaced_atom_of_the_slab": "Nb, by 0.07 Å", "adatom's_Bader_charge_e": -0.72, "adatom's_Hirshfeld_moment_muB": 0.0, "change_in_the_work_function_eV": 0.2, "atoms_around_the_adatom_A": "Cu 0.00 0.00 0.00; Nb 1.61 -1.62 -1.41; Nb 1.61 1.61 -1.41; Nb -1.62 1.62 -1.41; Nb -1.62 -1.62 -1.41; Nb 0.00 0.00 -2.94"}, "saddle of the hop": {"energy_over_the_lowest_site_eV": 0.725, "place": "a bridge", "nearest_neighbours_A": "2 Nb at 2.56", "height_over_the_clean_slab's_outermost_atom_A": 2.12, "most_displaced_atom_of_the_slab": "Nb, by 0.12 Å", "adatom's_Bader_charge_e": -0.52, "adatom's_Hirshfeld_moment_muB": 0.0, "change_in_the_work_function_eV": 0.09, "adatom's_rough_share_of_the_motion_along_the_path": 0.96, "atoms_around_the_adatom_A": "Cu 0.00 0.00 0.00; Nb 0.00 1.56 -2.03; Nb 0.00 -1.56 -2.03; Nb 1.64 0.00 -3.62; Nb -1.64 0.00 -3.62; Nb -3.18 1.61 -2.09; Nb 3.19 1.60 -2.09; Nb 3.19 -1.61 -2.09; Nb -3.19 -1.61 -2.09"}, "saddle of the exchange": {"energy_over_the_lowest_site_eV": 1.012, "nearest_neighbours_A": "1 Nb at 2.49, 1 Nb at 2.57, 2 Nb at 2.74", "height_over_the_clean_slab's_outermost_atom_A": 0.58, "most_displaced_atom_of_the_slab": "Nb, by 1.71 Å, with its neighbours 1 Cu at 2.57, 1 Nb at 2.58, 2 Nb at 2.62, 1 Nb at 2.98 Å", "adatom's_Bader_charge_e": -0.75, "adatom's_Hirshfeld_moment_muB": 0.0, "change_in_the_work_function_eV": 0.12, "adatom's_rough_share_of_the_motion_along_the_path": 0.45, "atoms_around_the_adatom_A": "Cu 0.00 0.00 0.00; Nb 0.95 -0.95 -2.10; Nb -1.81 1.81 0.21; Nb 2.60 0.68 -0.52; Nb -0.68 -2.60 -0.52; Nb 0.79 2.29 -1.87; Nb -2.29 -0.79 -1.87; Nb 2.50 -2.51 -0.62; Nb -0.74 0.74 -3.70; Nb -2.44 2.44 -2.21"}, "end of the exchange": {"nearest_neighbours_A": "1 Nb at 2.61, 1 Nb at 2.65, 1 Nb at 2.66, 1 Nb at 2.68, 1 Nb at 2.80, 1 Nb at 3.02", "height_over_the_clean_slab's_outermost_atom_A": -0.08, "most_displaced_atom_of_the_slab": "Nb, by 2.54 Å, with its neighbours 1 Nb at 2.53, 1 Nb at 2.54, 1 Cu at 2.61, 1 Nb at 2.73, 1 Nb at 2.86 Å", "place": "in the place of the atom that it pushed out", "adatom's_Bader_charge_e": -0.71, "adatom's_Hirshfeld_moment_muB": 0.0, "change_in_the_work_function_eV": 0.0, "atoms_around_the_adatom_A": "Cu 0.00 0.00 0.00; Nb -1.54 1.57 1.41; Nb -1.65 -1.59 -1.34; Nb 1.60 1.66 -1.33; Nb 1.63 -1.62 -1.37; Nb -1.68 1.70 -1.45; Nb -0.01 0.02 -3.02; Nb -0.01 -3.20 0.11; Nb 3.22 0.03 0.11; Nb -3.34 0.20 0.25; Nb -0.19 3.37 0.26"}}, "clean_surface": {"work_function_eV": {"r²SCAN+rVV10": 3.64, "PBEsol": 3.66, "RPBE": 3.39}, "top_layer's_d_band_centre_from_the_Fermi_level_eV": {"r²SCAN+rVV10": {"Nb": 0.66}}}, "free_atom": {"moment_muB": {"r²SCAN+rVV10": 1.0, "PBEsol": 1.0, "RPBE": 1.0}}, "run_times": ["r²SCAN+rVV10 relaxation of a bulk metal in the DFT code (1 atoms): 10 s on 8 vCPUs (AMD EPYC).", "r²SCAN+rVV10 relaxation of a clean slab (96 atoms): 1,505 s on 16 vCPUs (AMD EPYC).", "search for sites and paths on the learned potential PET-MAD-S v1.6.0 (97 atoms): 240 s on 8 vCPUs (AMD EPYC).", "r²SCAN+rVV10 single points that steer the search in the DFT code, 4 runs (97 atoms): 14 to 24 s each on one H100.", "search for sites and paths on the learned potential PET-MAD-S v1.6.0, corrected to the DFT points so far, 3 runs (97 atoms): 133 to 287 s each on 8 vCPUs (Intel Xeon).", "r²SCAN+rVV10 points that settle a minimum, and its search for lower states, in the DFT code, 2 runs (97 atoms): 100 to 117 s each on one H100.", "r²SCAN+rVV10 points that settle a saddle, and its search for lower states, in the DFT code, 3 runs (97 atoms): 83 to 133 s each on one H100.", "r²SCAN+rVV10 single point of a clean slab, with the search for lower states, in the DFT code (96 atoms): 2,869 s on 16 vCPUs (Intel Xeon).", "r²SCAN+rVV10 states of a free atom in the DFT code (1 atoms): 31 s on 8 vCPUs (AMD EPYC).", "r²SCAN+rVV10 single points for the adatom's vibrations in the DFT code, 2 runs (97 atoms): 31 to 37 s each on one H100.", "PBEsol relaxation of a bulk metal in the DFT code (1 atoms): 8 s on 8 vCPUs (AMD EPYC).", "PBEsol relaxation of a clean slab, 2 runs (96 atoms): 76 to 498 s each on 16 vCPUs (Intel Xeon).", "PBEsol single point of a clean slab, with the search for lower states, in the DFT code (96 atoms): 527 s on 16 vCPUs (Intel Xeon).", "PBEsol states of a free atom in the DFT code (1 atoms): 11 s on 8 vCPUs (AMD EPYC).", "PBEsol points that settle a minimum, and its search for lower states, in the DFT code (97 atoms): 35 s on one H100.", "PBEsol points that settle a saddle, and its search for lower states, in the DFT code, 2 runs (97 atoms): 60 to 84 s each on one H100.", "RPBE relaxation of a bulk metal in the DFT code (1 atoms): 8 s on 8 vCPUs (AMD EPYC).", "RPBE relaxation of a clean slab, 2 runs (96 atoms): 34 to 669 s each on 16 vCPUs (AMD EPYC).", "RPBE single point of a clean slab, with the search for lower states, in the DFT code (96 atoms): 440 s on 16 vCPUs (AMD EPYC).", "RPBE states of a free atom in the DFT code (1 atoms): 11 s on 8 vCPUs (AMD EPYC).", "RPBE points that settle a minimum, and its search for lower states, in the DFT code (97 atoms): 40 s on one H100.", "RPBE points that settle a saddle, and its search for lower states, in the DFT code, 2 runs (97 atoms): 43 to 50 s each on one H100."]}